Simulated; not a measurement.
{"formula": "Rb6AgF12", "space_group": "R-3", "property": "Bader charges", "method": {"name": "r²SCAN, with Bader's analysis of the density", "program": "our DFT code", "known_error": "In our tests on over 100 crystals, our DFT code's and VASP's mean charges of an element differed by 0.01 e in the median, and by about 0.3 e at most, in perchlorates, where our DFT code's match a calculation with all the electrons."}, "notes": ["Sites are numbered by element in the order of the structure's list, and are given only where an element's atoms differ by 0.05 e or more.", "A Bader charge is not an oxidation state: in a salt it's usually smaller, and in an alloy it also counts how the atoms share the space.", "Our own script averages the atoms' charges, and gives any maximum of the density on a bond between two like atoms of a non-metal or metalloid to those atoms.", "The remaining notes are on the crystal's structure and ground state.", "r²SCAN can choose the wrong magnetic order, or give one to a crystal that really has none."], "caution": "The crystal's structure or ground state is in some doubt; see the notes after the results.", "structure": {"cell": {"a": 11.495, "c": 10.786}, "sites": [["Rb", "18f", 0.0585, 0.4881, 0.3252], ["Ag", "3a", 0, 0, 0], ["F", "18f", 0.0339, 0.167, 0.8946], ["F", "18f", 0.0622, 0.4922, 0.0578]], "relaxed_in": "r²SCAN", "starting_structure": "a calculated one from the Alexandria database"}, "values": {"mean_charges_e": {"Rb": 0.92, "Ag": 1.57, "F": -0.59}, "charges_of_unlike_sites_e": {"F1": -0.71, "F2": -0.46}, "mean_basin_volumes_Å3": {"Rb": 26.0, "Ag": 12.9, "F": 17.1}}, "ground_state": {"method": "r²SCAN", "program": "our DFT code", "energy_above_hull_meV_per_atom": 65, "magnetic_order": "ferrimagnetic"}, "notes_on_the_results": {"notes": ["The basins leave out 9% of the cell, where the density is under 0.001 electrons per bohr³.", "The remaining notes are on the crystal's structure and ground state.", "Without a U, the gap in r²SCAN of a compound with moments on an open d shell can be several times too narrow."]}, "run_times": {"this_property": ["Our DFT code, r²SCAN single point with Bader charges (19 atoms, 100 k-points, spin-polarised): 11 s on 16 vCPUs (AMD EPYC)."]}}